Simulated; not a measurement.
{"formula": "PbTiSiO5", "space_group": "C2/c", "property": "Bader charges", "method": {"name": "r²SCAN, with Bader's analysis of the density", "program": "our DFT code", "known_error": "In our tests on over 100 crystals, our DFT code's and VASP's mean charges of an element differed by 0.01 e in the median, and by about 0.3 e at most, in perchlorates, where our DFT code's match a calculation with all the electrons."}, "notes": ["Sites are numbered by element in the order of the structure's list, and are given only where an element's atoms differ by 0.05 e or more.", "A Bader charge is not an oxidation state: in a salt it's usually smaller, and in an alloy it also counts how the atoms share the space.", "Our own script averages the atoms' charges, and gives any maximum of the density on a bond between two like atoms of a non-metal or metalloid to those atoms.", "The values leave out spin–orbit coupling.", "The remaining notes are on the crystal's structure and ground state.", "The gap in r²SCAN is typically 20 to 30% too narrow, by our tests."], "structure": {"cell": {"a": 6.776, "b": 8.976, "c": 7.178, "beta": 114.37}, "sites": [["Pb", "4e", 0, 0.326, 0.25], ["Ti", "4a", 0, 0, 0], ["Si", "4e", 0, 0.685, 0.25], ["O", "4e", 0, 0.0608, 0.25], ["O", "8f", 0.0889, 0.2082, 0.6137], ["O", "8f", 0.194, 0.4237, 0.9019]], "relaxed_in": "r²SCAN", "starting_structure": "a calculated one from the Alexandria database"}, "values": {"mean_charges_e": {"Pb": 1.49, "Ti": 2.39, "Si": 3.3, "O": -1.44}, "charges_of_unlike_sites_e": {"O1": -1.18, "O2": -1.5, "O3": -1.51}, "mean_basin_volumes_Å3": {"Pb": 19.9, "Ti": 6.9, "Si": 2.9, "O": 13.9}}, "ground_state": {"method": "r²SCAN", "program": "our DFT code", "energy_above_hull_meV_per_atom": 20, "magnetic_order": "none"}, "run_times": {"this_property": ["Our DFT code, r²SCAN single point with Bader charges (16 atoms, 245 k-points): 17 s on 16 vCPUs (Intel Xeon)."]}}